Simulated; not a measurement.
{"formula": "K2ZnSnTe4", "space_group": "I-42m", "property": "relaxed structure and formation energy", "method": {"name": "r²SCAN+rVV10", "program": "dft"}, "notes": ["A learned potential took the relaxation's first steps, and DFT finished it. No distortion of lower symmetry was looked for, except any that an order of spins or orbitals brings, so the crystal may be unstable against one.", "The values with spin–orbit coupling rest on a further run, with no atom moved. All the others leave it out.", "The hull is built from a list of measured and predicted phases of these elements, in the same method. Most of those were relaxed by a learned potential and then loosely by DFT, which in a few left the potential's cell as it was.", "The formation energy is relative to bcc K, hcp Zn, grey Sn and trigonal Te.", "Our list of phases has no other structure of this formula, so none was compared.", "Without spin–orbit coupling, a narrow gap in r²SCAN+rVV10 of a compound of Sb, Te, Hg or Tl can be too wide as well as too narrow.", "With spin–orbit coupling a gap in r²SCAN+rVV10 is usually too narrow, so it needn't be nearer the real one than the gap without."], "values": {"formation_energy_eV_per_atom": -0.771, "energy_above_hull_meV_per_atom": 0, "cohesive_energy_eV_per_atom": 2.9, "band_gap_eV": 0.86, "gap_is_direct": false, "least_direct_gap_eV": 1.14, "density_g_per_cm3": 4.93, "volume_Å3_per_atom": 32.56, "magnetic_order": "none", "formation_energy_with_spin_orbit_eV_per_atom": -0.766, "band_gap_with_spin_orbit_eV": 0.74, "least_direct_gap_with_spin_orbit_eV": 1.15, "dimensions_of_bonding": 3, "is_polar": false, "nearest_neighbours_Å": {"Zn–Te": 2.71, "Sn–Te": 2.77, "K–K": 3.55}, "neighbours": {"K": "2 K at 3.55 Å and 8 Te (4 at 3.61 and 4 at 3.66 Å)", "Zn": "4 Te at 2.71 Å [ZnTe₄ tetrahedron, angles 101 to 114°]", "Sn": "4 Te at 2.77 Å [SnTe₄ tetrahedron, angles 98 to 116°]", "Te": "1 Zn at 2.71 Å, 1 Sn at 2.77 Å (Zn–Te–Sn 81°) and 4 K (2 at 3.61 and 2 at 3.66 Å)"}, "shortest_distances_of_other_pairs_Å": {"Zn–Sn": 3.55}, "lowest_mixture_of_other_formulas": [{"formula": "K2SnTe3", "space_group": "Cmce", "share_of_atoms": 0.75, "formation_energy_eV_per_atom": -0.839, "structure_is_from": "the Materials Project"}, {"formula": "ZnTe", "space_group": "F-43m", "share_of_atoms": 0.25, "formation_energy_eV_per_atom": -0.534, "structure_is_from": "the Materials Project"}], "energy_above_that_mixture_meV_per_atom": -8}, "structure": {"cell": {"a": 8.568, "c": 7.097}, "sites": [["K", "4c", 0, 0.5, 0], ["Zn", "2a", 0, 0, 0], ["Sn", "2b", 0, 0, 0.5], ["Te", "8i", 0.1721, 0.1721, 0.2429]], "relaxed_in": "r²SCAN+rVV10", "before_relaxation": {"source": "a calculated one, made by putting other elements into a structure from the Materials Project or the Crystallography Open Database and relaxing it with the learned potential PET-OMat", "space_group": "I-42m", "cell": {"a": 8.788, "c": 7.257}, "sites": [["K", "4c", 0, 0.5, 0], ["Zn", "2a", 0, 0, 0], ["Sn", "2b", 0, 0, 0.5], ["Te", "8i", 0.1686, 0.1686, 0.2428]]}}, "notes_on_the_results": {"notes": ["Through its 4 Te, Zn shares edges with 2 Sn. Through its 4 Te, Sn shares edges with 2 Zn. That count leaves out K.", "The relaxed crystal is itself among the listed phases, one from Alexandria.", "No moments survive from a start with parallel spins.", "The band gap is indirect, from a point near k = (0.24, 0.24, 0) to the zone-boundary point k = (1, 0, 0). The least direct gap lies at the zone-boundary point k = (1, 0, 0). Here k is in the reciprocal axes of the conventional cell."], "on_the_method": {"known_error": "On compounds with a large volume per atom in our tests, it missed measured formation enthalpies by 0.06 eV per atom and volumes by 1.7% on average. Its competing phases and elements may have used any of our builds. Put on one zero, their energies agreed within 0.13 meV per atom in nine of ten, but about one magnetic run in fifty ended in another state."}}, "run_times": {"relaxation_and_ground_state": ["The learned potential PET-MAD, first guess at the structure, which DFT may not use (8 atoms): 13 s on 4 vCPUs (Intel Xeon).", "r²SCAN+rVV10 single point, 4 runs (8 atoms): from 8 s (45 k-points) to 22 s (6×6×6 k-mesh) on 4 vCPUs (Intel Xeon), summing to 62 s.", "r²SCAN+rVV10 relaxation (8 atoms, 4×4×4 k-mesh, 5 steps): 17 s on 4 vCPUs (Intel Xeon 6975P-C).", "r²SCAN+rVV10 single point with band energies, 2 runs (8 atoms, 5×5×5 k-mesh): 11 s (bands at 11 k-points) and 15 s (bands at 60 k-points) on 4 vCPUs (AMD EPYC).", "r²SCAN+rVV10+SOC single point with band energies (8 atoms, 45 k-points, bands at 9 k-points): 20 s on 4 vCPUs (AMD EPYC 9R45).", "r²SCAN+rVV10+SOC single point with band energies (8 atoms, 45 k-points, with a search for the band edges over many further k-points): 17 s on 16 vCPUs (AMD EPYC).", "Together these used 14 vCPU-minutes."]}}